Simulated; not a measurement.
{"formula": "TlV5S8", "space_group": "Cm", "property": "dielectric response", "method": {"name": "r²SCAN finite displacements for the vibrations and the Born charges, by forces and Berry phases, and PBEsol+U (U = 2.4 eV on V) perturbation theory for the electronic permittivity, at 0 K, in its magnetic order", "program": "dft", "known_error": "In our tests on magnetic insulators, nearly all with a U, PBEsol's electronic permittivity on its own structures was typically 17% above the measured one (17 crystals, whose mean errors ran from 5 to 40%), and in CrN, where it stood in as it does here, both permittivities were about 35% above those of one measured film."}, "notes": ["The indices and the reflectance, at normal incidence, hold well below the gap and above the vibrations, and the polarisability is by Clausius and Mossotti's relation. A single permittivity is a mean over directions, and the single index and the reflectance follow from the mean electronic permittivity. The principal indices are listed lowest first, and the birefringence is their spread.", "Tensors have x along a and y in the plane of a and b, and a Born tensor is that of the atom at its site's listed position, with a row for each direction of the field. An element's sites are numbered in the structure's order.", "The listed frequencies are harmonic, at Γ and transverse, with each degenerate set given once. Stability away from Γ wasn't calculated.", "The static permittivity is for a cell that keeps its shape, so it leaves out any part from a piezoelectric strain.", "The values leave out spin–orbit coupling.", "The remaining notes are on the crystal's structure and ground state.", "r²SCAN can choose the wrong magnetic order, or give one to a crystal that really has none."], "caution": "Some of these results are doubtful; see the notes after them.", "values": {"static_permittivity": 29.9, "electronic_permittivity": 21.3, "ionic_permittivity": 8.6, "refractive_index": 4.61, "principal_refractive_indices": [3.63, 3.902, 5.95], "birefringence": 2.321, "reflectance_below_the_gap": 0.414, "electronic_polarisability_Å3_per_formula_unit": 53.3, "static_permittivity_tensor": [[20.3, 0, 1.1], [0, 45.4, 0], [1.1, 0, 23.9]], "electronic_permittivity_tensor": [[13.5, 0, 0.7], [0, 35.4, 0], [0.7, 0, 14.9]], "born_charges_e": [{"site": "Tl", "mean": 2.5, "tensor": [[2.45, 0, -0.11], [0, 1.98, 0], [0.31, 0, 3.08]]}, {"site": "V1", "mean": 2.92, "tensor": [[2.51, 0, 0.04], [0, 3.13, 0], [0.3, 0, 3.13]]}, {"site": "V2", "mean": 0.54, "tensor": [[1.65, 0, 0.17], [0, -0.05, 0], [-0.1, 0, 0.02]]}, {"site": "V3", "mean": 1.84, "tensor": [[2.24, 0, 0.64], [0, 2.08, 0], [0.16, 0, 1.2]]}, {"site": "V4", "mean": 1.21, "tensor": [[1.24, 0, 0.62], [0, 0.45, 0], [-0.4, 0, 1.94]]}, {"site": "V5", "mean": 0.99, "tensor": [[1.15, 0, 0.25], [0, -0.37, 0], [-0.21, 0, 2.17]]}, {"site": "S1", "mean": -1.99, "tensor": [[-2.89, 0, -1.06], [0, -1.41, 0], [-0.89, 0, -1.68]]}, {"site": "S2", "mean": -2.19, "tensor": [[-1.44, 0, -0.2], [0, -2.29, 0], [0.6, 0, -2.86]]}, {"site": "S3", "mean": -0.38, "tensor": [[-1.52, 0, -0.14], [0, 0.2, 0], [0.03, 0, 0.18]]}, {"site": "S4", "mean": -0.6, "tensor": [[-0.14, 0, -0.19], [0, 0.1, 0], [-0.26, 0, -1.76]]}, {"site": "S5", "mean": -2.25, "tensor": [[-1.61, 0, 0.13], [0, -2.69, 0], [-0.71, 0, -2.46]]}, {"site": "S6", "mean": -0.29, "tensor": [[-1.43, 0, -0.05], [0, 0.13, 0], [0.36, 0, 0.43]]}, {"site": "S7", "mean": -1.83, "tensor": [[-1.57, 0, 0.69], [0, -2.01, 0], [1.1, 0, -1.92]]}, {"site": "S8", "mean": -0.46, "tensor": [[-0.66, 0, -0.79], [0, 0.75, 0], [-0.28, 0, -1.48]]}], "infrared_active_frequencies_cm-1": [26, 40, 47, 102, 107, 113, 114, 138, 147, 148, 160, 167, 173, 206, 226, 239, 242, 252, 255, 261, 262, 273, 276, 278, 280, 284, 288, 292, 296, 306, 309, 316, 328, 338, 349, 356, 375, 397, 401], "permittivity_that_each_adds": [2.45, 1.59, 2.04, 0.1, 0.05, 0.0, 0.0, 0.03, 0.05, 0.01, 0.07, 0.04, 0.0, 0.01, 0.06, 0.18, 0.33, 0.01, 0.06, 0.02, 0.03, 0.01, 0.04, 0.05, 0.0, 0.17, 0.02, 0.19, 0.15, 0.06, 0.16, 0.01, 0.16, 0.01, 0.03, 0.13, 0.0, 0.16, 0.11], "other_optical_frequencies_cm-1": [], "highest_polar_longitudinal_frequency_cm-1": 408}, "structure": {"cell": {"a": 17.69, "b": 3.495, "c": 8.598, "beta": 105.21}, "sites": [["Tl", "2a", 0, 0, 0], ["V", "2a", 0.1534, 0, 0.4715], ["V", "2a", 0.2067, 0, 0.8414], ["V", "2a", 0.4902, 0, 0.4981], ["V", "2a", 0.7841, 0, 0.1401], ["V", "2a", 0.8462, 0, 0.5097], ["S", "2a", 0.0718, 0, 0.6522], ["S", "2a", 0.2595, 0, 0.3322], ["S", "2a", 0.3328, 0, 0.0032], ["S", "2a", 0.4116, 0, 0.6785], ["S", "2a", 0.58, 0, 0.3169], ["S", "2a", 0.6586, 0, 0.9797], ["S", "2a", 0.7372, 0, 0.6525], ["S", "2a", 0.9214, 0, 0.3272]], "relaxed_in": "r²SCAN", "starting_structure": "a calculated one from the Materials Project"}, "ground_state": {"method": "r²SCAN", "program": "dft", "energy_above_hull_meV_per_atom": 0, "magnetic_order": "ferrimagnetic"}, "notes_on_the_results": {"notes": ["Perturbation theory here doesn't take r²SCAN with spin, so the electronic permittivity is PBEsol+U's, on the same structure. HSE06 gave no electronic permittivity. The electrons, or their response, did not reach self-consistency. So PBEsol stood in for HSE06, with a U of 2.4 eV on V. In our tests PBEsol+U's value was 8 to 34% above HSE06's in seven magnets, and 81% in one with a narrow gap, so it doesn't compare well with another crystal's in HSE06.", "Of the 8.60 that the ions add to the mean permittivity, 2.45 comes from the vibration at 26 cm⁻¹ (kinetic energy 71% Tl, 14% V and 14% S), 2.04 from that at 47 cm⁻¹ (71% Tl, 15% S and 15% V) and 1.59 from that at 40 cm⁻¹ (71% Tl, 15% S and 14% V). The polar vibrations' mean frequency, weighted by what each adds and taken over inverse squares, is 39 cm⁻¹.", "The lowest optical vibration's kinetic energy is 71% Tl, 14% V and 14% S, and the highest one's 58% S and 42% V.", "With so narrow a gap the electronic permittivity can be far off.", "Whether it has a gap depends on its magnetic state, since it is a metal in at least one other that was tried.", "For comparison, the crystal was relaxed again and calculated wholly in PBEsol, with a U of 2.4 eV on V. Its volume there is 1.8% smaller, and its space group is P1. Its gap on the k-mesh is then 0.41 eV. That gives a mean electronic permittivity of 16.54 and a static one of 28.5, with the lowest vibration at 26 cm⁻¹. That relaxation, and any run in PBEsol with phonons or Berry phases, count in this record's times, but not in its values.", "The remaining notes are on the crystal's structure and ground state.", "The crystal's relaxation began in space group C2/m with 14 atoms in the primitive cell, and didn't keep that symmetry.", "Against the structure on which the magnetic orders were first compared, the lowest one's relaxation shifts atoms by up to 0.13 Å.", "Calculated moments can open a gap as narrow as this crystal's in one that is really a metal, as r²SCAN's do in TaSe₂, though a real gap may also be wider."]}, "run_times": {"this_property": ["r²SCAN finite-difference Γ-point phonons with their ground state (14 atoms, 192 k-points, spin-polarised): 33 min on 16 vCPUs (Intel Xeon).", "r²SCAN single point with Berry-phase polarisation, 57 runs (14 atoms, 605 k-points, spin-polarised): 50 s to 7.1 min each on 16 vCPUs, summing to 2.2 h.", "HSE06 single point (14 atoms, 40 k-points, spin-polarised): 59 s on 16 vCPUs (AMD EPYC).", "HSE06 DFPT permittivity and Born charges with their ground state, stopped by an error, 2 runs (14 atoms, 40 k-points, spin-polarised): 16 to 19 min each on 32 vCPUs (Intel Xeon).", "PBEsol+U single point, 26 runs (14 atoms, spin-polarised): from 13 s (24 k-points, light settings) to 1.9 min (60 k-points) on 4 vCPUs (Intel Xeon), summing to 18 min.", "PBEsol+U single point, 2 runs (14 atoms, 192 k-points, spin-polarised): 37 to 40 s each on 16 vCPUs (Intel Xeon).", "PBEsol+U search for the lowest filling of the orbitals, 4 runs (14 atoms, spin-polarised, light settings): from 32 s (16 k-points) to 3.2 min (15 k-points) on 4 vCPUs (Intel Xeon), summing to 4.9 min.", "PBEsol+U single point with band energies, 5 runs (14 atoms, spin-polarised): from 40 s (192 k-points, bands at 15 k-points) to 81 s (192 k-points, bands at 275 k-points) on 16 vCPUs (Intel Xeon), summing to 5.1 min.", "PBEsol+U DFPT permittivity and Born charges with their ground state (14 atoms, 192 k-points, further k-points of its own for the field's response, spin-polarised): 15 min on 16 vCPUs (Intel Xeon).", "PBEsol+U relaxation, 4 runs (14 atoms, spin-polarised): from 20 s (72 k-points, 2 steps) to 1.8 min (176 k-points, 2 steps) on 16 vCPUs (Intel Xeon), summing to 4.7 min.", "PBEsol+U DFPT Γ-point phonons, permittivity and Born charges with their ground state (14 atoms, 176 k-points, further k-points of its own for the field's response, spin-polarised): 14 min on 16 vCPUs (Intel Xeon).", "PBEsol+U DFPT Γ-point phonons with their ground state (14 atoms, 648 k-points, spin-polarised): 39 min on 16 vCPUs (Intel Xeon).", "Together these used 86 vCPU-hours."]}}